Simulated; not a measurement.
{"formula": "Y3Mg2Zr2", "space_group": "Cmmm", "property": "plasma frequency and Fermi velocity", "method": {"name": "r²SCAN", "program": "The DFT code and BoltzTraP2 26.3.1", "known_error": "In our tests on 28 metals, its plasma frequencies missed the measured ones by 13% in the median and were mostly too high, most of all in the magnets Fe and FeSn, at 1.7 and 2.6 times the measured."}, "notes": ["BoltzTraP2 interpolated the bands from 1302 irreducible k-points. The sums over the Fermi surface are at 300 K, without spin–orbit coupling. The plasma frequency is Drude's, unscreened. All electrons are taken to have one mean free path λ, which isn't calculated. Correlations that make electrons heavier are left out."], "values": {"plasma_frequency_eV": 2.36, "rms_fermi_velocity_1e5_m_per_s": 2.94, "resistivity_times_mean_free_path_1e-16_ohm_m2": 27.8, "lowest_plasma_frequency_eV": 2.15, "highest_plasma_frequency_eV": 2.65, "resistivity_times_mean_free_path_along_best_axis_1e-16_ohm_m2": 25.7, "resistivity_times_mean_free_path_along_worst_axis_1e-16_ohm_m2": 30.7}, "structure": {"cell": {"a": 5.026, "b": 22.868, "c": 3.355}, "sites": [["Y", "2a", 0, 0, 0], ["Y", "4i", 0, 0.1514, 0], ["Mg", "4j", 0, 0.4256, 0.5], ["Zr", "4j", 0, 0.2754, 0.5]], "relaxed_in": "r²SCAN", "starting_structure": "a calculated one from the Alexandria database"}, "ground_state": {"method": "r²SCAN", "program": "dft", "energy_above_hull_meV_per_atom": 93, "magnetic_order": "none", "kind_of_order_is_decided_in_this_method": false}, "notes_on_the_results": {"notes": ["The plasma frequency is 2.65 eV along c, 2.26 along a and 2.15 along b, with a root mean square of 2.36. On their own k-mesh, these sums have 0.68 states per eV and atom at the Fermi level.", "The resistivity times λ is 25.7 × 10⁻¹⁶ Ω m² along c, 27.3 along a and 30.7 along b, with a harmonic mean of 27.8."]}, "run_times": {"this_property": ["r²SCAN single point with band energies (7 atoms, 224 k-points, bands at 80 k-points): 19 s on 4 vCPUs (Intel Xeon).", "r²SCAN single point with band energies, 6 runs (7 atoms, 224 k-points): from 9 s (bands at 206 k-points) to 27 s (bands at 466 k-points) on 16 vCPUs, summing to 99 s.", "BoltzTraP2, band interpolation and Boltzmann transport, 4 runs (7 atoms, 8 bands): from 3 s (80 irreducible k-points) to 9 s (1,302 irreducible k-points) on 4 vCPUs (Intel Xeon), summing to 21 s.", "Together these used 29 vCPU-minutes."]}}